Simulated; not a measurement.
{"formula": "Sr8V6O19", "space_group": "C2", "property": "a calculation that gave no result", "of": {"calculation": "a switching path"}, "method": {"name": "a switching path, for the crystal as relaxed in r²SCAN+U (U = 1 eV on V)", "program": "The DFT code for the ground state"}, "notes": ["The remaining notes are on the crystal's structure and ground state.", "In our tests on oxides, the gap in r²SCAN with a U missed measured ones by 0.5 eV on average, and was about as often too wide as too narrow.", "r²SCAN+U can choose the wrong magnetic order, or give one to a crystal that really has none.", "With a U, an order of the d orbitals can distort a crystal far more than it really does."], "structure": {"cell": {"a": 5.508, "b": 27.865, "c": 5.508, "beta": 90.47}, "sites": [["Sr", "2a", 0, 0, 0], ["Sr", "2a", 0, 0.1324, 0], ["Sr", "2a", 0, 0.7281, 0], ["Sr", "2a", 0, 0.8626, 0], ["Sr", "2b", 0, 0.229, 0.5], ["Sr", "2b", 0, 0.3627, 0.5], ["Sr", "2b", 0, 0.4995, 0.5], ["Sr", "2b", 0, 0.6303, 0.5], ["V", "2a", 0, 0.2924, 0], ["V", "2a", 0, 0.4273, 0], ["V", "2a", 0, 0.57, 0], ["V", "2b", 0, 0.0729, 0.5], ["V", "2b", 0, 0.7849, 0.5], ["V", "2b", 0, 0.9385, 0.5], ["O", "2a", 0, 0.2222, 0], ["O", "2a", 0, 0.3623, 0], ["O", "2a", 0, 0.4928, 0], ["O", "2a", 0, 0.64, 0], ["O", "2b", 0, 0.1413, 0.5], ["O", "2b", 0, 0.7193, 0.5], ["O", "2b", 0, 0.9994, 0.5], ["O", "4c", 0.2314, 0.7977, 0.7304], ["O", "4c", 0.2394, 0.5674, 0.2387], ["O", "4c", 0.2404, 0.9246, 0.7403], ["O", "4c", 0.2405, 0.9245, 0.2597], ["O", "4c", 0.247, 0.7938, 0.2519], ["O", "4c", 0.2483, 0.0669, 0.2524]], "relaxed_in": "r²SCAN+U (U = 1 eV on V)", "starting_structure": "a calculated one from the Materials Project"}, "ground_state": {"method": "r²SCAN+U", "program": "dft", "energy_above_hull_meV_per_atom": 6, "magnetic_order": "ferrimagnetic"}, "notes_on_the_results": {"notes": ["The polarisation would be the change from a reference, a non-polar structure halfway to the reversed crystal, and each one that DFT was given couldn't be relaxed, or changed too far as it relaxed.", "The remaining notes are on the crystal's structure and ground state.", "The crystal's relaxation began in space group Amm2 with 33 atoms in the primitive cell, and didn't keep that symmetry."]}, "run_times": {"this_calculation": ["r²SCAN+U relaxation, 4 runs (33 atoms, 48 k-points, spin-polarised): from 2.6 min to 3.0 min (both of those: 12 steps) on 16 vCPUs (AMD EPYC), summing to 11 min.", "r²SCAN+U single point, 4 runs (33 atoms, 112 k-points, spin-polarised): 2.0 to 2.5 min each on 16 vCPUs (AMD EPYC), summing to 9.0 min.", "Together these used 5.4 vCPU-hours."]}}